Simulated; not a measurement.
{"formula": "Rb2TcF6", "space_group": "P-3m1", "property": "Bader charges", "method": {"name": "r²SCAN, with Bader's analysis of the density", "program": "our DFT code", "known_error": "In our tests on over 100 crystals, our DFT code's and VASP's mean charges of an element differed by 0.01 e in the median, and by about 0.3 e at most, in perchlorates, where our DFT code's match a calculation with all the electrons."}, "notes": ["A Bader charge is not an oxidation state: in a salt it's usually smaller, and in an alloy it also counts how the atoms share the space.", "Our own script averages the atoms' charges, and gives any maximum of the density on a bond between two like atoms of a non-metal or metalloid to those atoms.", "The remaining notes are on the crystal's structure and ground state.", "r²SCAN can choose the wrong magnetic order, or give one to a crystal that really has none."], "caution": "The crystal's structure or ground state is in some doubt; see the notes after the results.", "values": {"mean_charges_e": {"Rb": 0.93, "Tc": 2.39, "F": -0.71}, "mean_basin_volumes_Å3": {"Rb": 24.1, "Tc": 10.4, "F": 14.8}}, "structure": {"cell": {"a": 5.981, "c": 4.759}, "sites": [["Rb", "2d", "1/3", "2/3", 0.2944], ["Tc", "1a", 0, 0, 0], ["F", "6i", 0.157, 0.843, 0.776]], "relaxed_in": "r²SCAN", "starting_structure": "a measured one from the Crystallography Open Database"}, "ground_state": {"method": "r²SCAN", "program": "our DFT code", "energy_above_hull_meV_per_atom": 0, "magnetic_order": "antiferromagnetic"}, "notes_on_the_results": {"notes": ["The remaining notes are on the crystal's structure and ground state.", "Without a U, the gap in r²SCAN of a compound with moments on an open d shell can be several times too narrow."]}, "run_times": {"this_property": ["Our DFT code, r²SCAN single point with Bader charges (18 atoms, 192 k-points, spin-polarised): 17 s on 16 vCPUs (AMD EPYC)."]}}